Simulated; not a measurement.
{"formula": "K3Sr2PuO6", "space_group": "C2/m", "property": "electric field gradients and quadrupole couplings", "method": {"name": "r²SCAN+U (U = 1 eV on Pu)", "program": "dft", "known_error": "In our tests on 74 crystals, none a known magnet or with a U, 83 quadrupole couplings lay typically 10% from the measured ones, but small ones can be far off, and in four salts with nearly degenerate d orbitals Fe's Mössbauer splittings were mostly 1.6 to 3 times too large."}, "notes": ["The gradients are for atoms at rest. Vzz is the tensor's principal value of largest size. A coupling is the size of eQVzz/h, for the isotope's tabulated quadrupole moment Q (Stone, IAEA, INDC(NDS)-0833, 2021). A site's number counts its element's sites in the structure's order.", "Spin–orbit coupling is left out, which can move the gradients at and beside Pu. In our tests it moved some heavy elements' by next to nothing, and Bi's in Bi₂Se₃ by over half.", "The gradients are those of the magnetic state, whose order, uneven filling of the orbitals or slight distortion can give a site a gradient or an asymmetry that the structure's symmetry forbids. Where it makes a site's atoms differ, the largest is given. An NQR line leaves out the hyperfine field of that order, which would split it.", "The remaining notes are on the crystal's structure and ground state.", "r²SCAN+U can choose the wrong magnetic order, or give one to a crystal that really has none."], "caution": "The crystal's structure or ground state is in some doubt; see the notes after the results.", "values": {"sites": {"K1": {"Vzz_1e21_V_per_m2": -4.76, "asymmetry": 0.46, "Vzz_axis": "at 35° to its shortest bond (to O)", "isotope": "39K", "quadrupole_coupling_size_MHz": 6.93, "highest_NQR_line_MHz": 3.58}, "K2": {"Vzz_1e21_V_per_m2": -3.37, "asymmetry": 0.15, "Vzz_axis": "along c", "isotope": "39K", "quadrupole_coupling_size_MHz": 4.91, "highest_NQR_line_MHz": 2.46}, "Sr": {"Vzz_1e21_V_per_m2": 8.37, "asymmetry": 0.02, "isotope": "87Sr", "quadrupole_coupling_size_MHz": 61.7, "highest_NQR_line_MHz": 10.3}, "Pu": {"Vzz_1e21_V_per_m2": null}, "O1": {"Vzz_1e21_V_per_m2": 3.21, "asymmetry": 0.11, "isotope": "17O", "quadrupole_coupling_size_MHz": 1.99, "highest_NQR_line_MHz": 0.594}, "O2": {"Vzz_1e21_V_per_m2": 3.19, "asymmetry": 0.08, "isotope": "17O", "quadrupole_coupling_size_MHz": 1.97, "highest_NQR_line_MHz": 0.591}}}, "structure": {"cell": {"a": 6.264, "b": 10.842, "c": 6.526, "beta": 108.82}, "sites": [["K", "2a", 0, 0, 0], ["K", "4g", 0, 0.3329, 0], ["Sr", "4h", 0, 0.1667, 0.5], ["Pu", "2d", 0, 0.5, 0.5], ["O", "4i", 0.2745, 0, 0.6923], ["O", "8j", 0.2104, 0.3545, 0.6942]], "relaxed_in": "r²SCAN+U (U = 1 eV on Pu)", "starting_structure": "a calculated one from the Alexandria database"}, "ground_state": {"method": "r²SCAN+U", "program": "dft", "energy_above_hull_meV_per_atom": 0, "magnetic_order": "ferromagnetic", "kind_of_order_is_decided_in_this_method": false}, "notes_on_the_results": {"notes": ["In 10²¹ V/m², Vzz comes out as +21.0 (asymmetry 0.05) at Pu. That isn't given as a value, since the f shell may be partly filled, and this calculation can't be relied on for which of its orbitals are filled.", "The remaining notes are on the crystal's structure and ground state.", "The ground state's moments on plutonium are the spins alone, without the orbital moments that spin–orbit coupling brings. The real moments on plutonium, and their order, may be quite different, or they may vanish.", "The magnetic order is undecided, since the lowest states are too close to rank with confidence.", "The electrons with a U may settle in several states, and this is the lowest that a search found in this cell."]}, "run_times": {"this_property": ["r²SCAN+U single point with electric field gradients (12 atoms, 192 k-points, spin-polarised): 53 s on 16 vCPUs (Intel Xeon)."]}}